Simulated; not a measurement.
{"formula": "Bi2I4O13", "space_group": "P2_12_12_1", "property": "relaxed structure and ground state", "method": {"name": "r²SCAN+D4", "program": "dft", "in_general": "The crystal is relaxed with density functional theory in a plane-wave PAW code, using r²SCAN+D4, with spin. That is r²SCAN, a meta-GGA functional, with the D4 correction for dispersion forces. DFT starts from a learned potential's guess (PET-MAD or PET-OMat) where that lies near the starting structure, and from the starting structure too where the guess goes far. A few collinear magnetic orders are tried wherever a moment survives, and the relaxation keeps the starting symmetry unless such an order lowers it. All this is at 0 K, for perfectly ordered crystals, without zero-point energy, spin–orbit coupling or a Hubbard U. D4 adds an attraction between pairs of atoms, whose strength goes by their elements, their numbers of neighbours and their estimated charges, and a term for triples. For many elements the pairs' strength can change abruptly with the number of neighbours, which put steps of up to 40 meV per atom in the energies of their measured crystals as we scaled the cells. Such steps turned up with Be, Na, Mg, K, Ca, Cr, Mn, Fe, Co, Ni, Rb, Sr, Tc, Ru, Pd, In, Sn, Cs, Ba, Eu, Re, Os, Tl and Pb, though seldom with some of them. Smaller ones, of up to about 7 meV per atom, also turned up with some of the other elements, most often Mo and W.", "caveats": ["Spin–orbit coupling, which is left out, may narrow this gap. In our tests on 266 insulators with bismuth, pooled over methods from PBE and r²SCAN to hybrids and G₀W₀, it took 0.45 eV off the gap in the median, and up to 1.7."]}, "values": {"volume_Å3_per_atom": 15.57, "density_g_per_cm3": 6.36, "formation_energy_eV_per_atom": -0.66, "band_gap_eV": 3.53, "least_direct_gap_eV": 3.53, "magnetic_order": "none"}, "structure": {"cell": {"a": 5.692, "b": 12.337, "c": 16.85}, "sites": [["Bi", "4a", 0.2164, 0.1546, 0.1747], ["Bi", "4a", 0.232, 0.512, 0.2022], ["I", "4a", 0.0628, 0.1414, 0.9698], ["I", "4a", 0.1206, 0.5479, 0.9283], ["I", "4a", 0.1876, 0.8281, 0.2359], ["I", "4a", 0.2359, 0.8328, 0.9121], ["O", "4a", 0.0249, 0.0696, 0.3987], ["O", "4a", 0.0354, 0.5072, 0.5585], ["O", "4a", 0.0416, 0.632, 0.4256], ["O", "4a", 0.0653, 0.1662, 0.5572], ["O", "4a", 0.0818, 0.5356, 0.8209], ["O", "4a", 0.0908, 0.9423, 0.5502], ["O", "4a", 0.0858, 0.3308, 0.203], ["O", "4a", 0.089, 0.8447, 0.8156], ["O", "4a", 0.0983, 0.2904, 0.3926], ["O", "4a", 0.096, 0.9833, 0.2246], ["O", "4a", 0.1, 0.1549, 0.8144], ["O", "4a", 0.1324, 0.6669, 0.2625], ["O", "4a", 0.1968, 0.7159, 0.5602]], "relaxed_in": "r²SCAN+D4", "starting_structure": "a measured one from the Crystallography Open Database", "before_relaxation": {"space_group": "P2_12_12_1", "cell": {"a": 5.683, "b": 12.394, "c": 16.849}, "sites": [["Bi", "4a", 0.216, 0.1559, 0.175], ["Bi", "4a", 0.2277, 0.5123, 0.2027], ["I", "4a", 0.0604, 0.1405, 0.97], ["I", "4a", 0.1202, 0.547, 0.9276], ["I", "4a", 0.1887, 0.8279, 0.2353], ["I", "4a", 0.236, 0.8325, 0.9115], ["O", "4a", 0.0286, 0.0683, 0.3987], ["O", "4a", 0.0369, 0.5066, 0.5579], ["O", "4a", 0.0416, 0.632, 0.4238], ["O", "4a", 0.0634, 0.1642, 0.5576], ["O", "4a", 0.0818, 0.537, 0.8196], ["O", "4a", 0.0861, 0.9418, 0.5498], ["O", "4a", 0.0867, 0.3312, 0.2025], ["O", "4a", 0.0867, 0.8439, 0.8164], ["O", "4a", 0.0963, 0.2881, 0.3918], ["O", "4a", 0.0968, 0.9816, 0.2249], ["O", "4a", 0.1012, 0.1552, 0.8149], ["O", "4a", 0.1296, 0.6646, 0.2623], ["O", "4a", 0.1964, 0.7158, 0.5593]]}}, "measured": ["Measured at 163 K: a = 5.683 Å, b = 12.394 Å and c = 16.849 Å (Cao et al., Inorganic Chemistry, 2011; COD 4327180). The relaxed volume is 0.3% smaller. In the measured cell, the relaxed fractional coordinates put every atom within 0.04 Å of its measured place."], "notes_on_the_results": {"notes": ["Relaxed Bi₂I₄O₁₃: space group P2_12_12_1, 76 atoms in the primitive cell, 15.57 Å³ per atom, 6.36 g/cm³", "Neighbours: Bi1 has 7 O at 2.26 to 2.65 Å [2 more O at 3.14 to 3.21 Å]. Bi2 has 8 O (5 at 2.24 to 2.39 and 3 at 2.71 to 2.95 Å). I1, I2 and I4 have 3 O at 1.81 to 1.86 Å [IO₃ trigonal pyramid]. I3 has 4 O at 1.80 to 2.06 Å. O1, O3 and O5 have 1 I at 1.83 to 1.86 Å and 1 Bi at 2.26 to 2.35 Å (I–O–Bi 120 to 144°). O2, O6 and O11 have 1 I at 1.80 to 1.81 Å and 1 Bi at 2.65 to 2.95 Å (I–O–Bi 116 to 119°). O4 and O9 have 1 I at 1.82 Å. O7, O10 and O12 have 1 I at 1.87 to 2.06 Å and 2 Bi at 2.24 to 2.39 Å. O8 has 1 I at 1.84 Å and 2 Bi at 2.62 and 2.71 Å. O13 has 1 I at 1.81 Å and 1 Bi at 2.55 Å (I–O–Bi 133°). The shortest Bi–Bi distance is 3.73 Å.", "Formation energy: −0.660 eV per atom, from rhombohedral Bi (space group R-3m), solid I₂ (space group Cmce) and O₂ molecules.", "Magnetism: no moments survive from a start with parallel spins.", "Band gap (r²SCAN+D4): 3.53 eV, direct, at Γ. Spin–orbit coupling, which is left out, may narrow this gap. In our tests on 266 insulators with bismuth, pooled over methods from PBE and r²SCAN to hybrids and G₀W₀, it took 0.45 eV off the gap in the median, and up to 1.7."]}, "run_times": {"this_calculation": ["The learned potential PET-MAD, first guess at the structure, which DFT may not use (76 atoms): 23 s on 4 vCPUs (AMD EPYC).", "r²SCAN+D4 single point, 2 runs (76 atoms): 45 s (8 k-points, spin-polarised) and 68 s (40 k-points) on 16 vCPUs.", "r²SCAN+D4 relaxation (76 atoms, 8 k-points, 10 steps): 1.9 min on 16 vCPUs (AMD EPYC).", "r²SCAN+D4 single point with band energies, 2 runs (76 atoms, 8 k-points): 43 s (bands at 10 k-points) and 67 s (bands at 26 k-points) on 16 vCPUs.", "Together these used 91 vCPU-minutes."]}}